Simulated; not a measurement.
{"formula": "Ni2InP", "space_group": "Pmmn", "property": "Bader charges", "method": {"name": "r²SCAN, with Bader's analysis of the density", "program": "our DFT code", "known_error": "In our tests on over 100 crystals, our DFT code's and VASP's mean charges of an element differed by 0.01 e in the median, and by about 0.3 e at most, in perchlorates, where our DFT code's match a calculation with all the electrons."}, "notes": ["A Bader charge is not an oxidation state: in a salt it's usually smaller, and in an alloy it also counts how the atoms share the space.", "Our own script averages the atoms' charges, and gives any maximum of the density on a bond between two like atoms of a non-metal or metalloid to those atoms.", "Electrons between the atoms, as in an electride, count as an atom's unless the density has a maximum there."], "structure": {"origin_choice": 2, "cell": {"a": 3.538, "b": 5.306, "c": 6.138}, "sites": [["Ni", "4e", 0.25, 0.0103, 0.1801], ["In", "2a", 0.25, 0.25, 0.5753], ["P", "2b", 0.25, 0.75, 0.9006]], "relaxed_in": "r²SCAN", "starting_structure": "a calculated one from the Open Quantum Materials Database"}, "values": {"mean_charges_e": {"Ni": -0.06, "In": 0.48, "P": -0.37}, "mean_basin_volumes_Å3": {"Ni": 12.0, "In": 18.9, "P": 14.8}}, "ground_state": {"method": "r²SCAN", "program": "our DFT code", "energy_above_hull_meV_per_atom": 0, "magnetic_order": "none"}, "run_times": {"this_property": ["Our DFT code, r²SCAN single point with Bader charges (8 atoms, 756 k-points): 31 s on 4 vCPUs (AMD EPYC)."]}}